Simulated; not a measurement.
{"material": "amorphous Ta₅₀Ti₂₉Al₂₁ oxide", "nominal_atomic_percent": {"Al": 6.68, "O": 68.2, "Ta": 15.9, "Ti": 9.22}, "how_its_cells_were_made": "The learned potential PET-MAD-S 1.6 cooled 6 melts of about 98 atoms (starting temperature 3900 to 4400 K) at 85 to 97 K/ps, with its pressure corrected to DFT's, to 45% of their starting temperature, and then to 300 K in a few ps. VASP, in r²SCAN+rVV10 without spin, then relaxed each glass's atoms and volume at 0 K. Springs kept the hot anions from pairing. So fast a quench leaves more disorder than a real glass has, and the composition may really crystallise or unmix.", "cell": "Number 5 of 6. One cell's values scatter about the glass's.", "atoms_in_the_cell": {"Al": 6, "O": 67, "Ta": 16, "Ti": 9}, "structure": {"method": "A learned potential's quench, last relaxed in r²SCAN+rVV10 by our DFT code.", "cubic_cell_side_angstrom": 10.839, "positions_angstrom": {"Al": [[2.09, 6.25, 10.33], [5.62, 2.6, 5.78], [0.74, 4.58, 7.86], [0.24, 6.96, 3.71], [3.28, 1.91, 4.15], [6.59, 8.16, 0.81]], "O": [[10.55, 0.04, 9.19], [9.06, 9.6, 7.42], [3.92, 2.07, 2.56], [3.25, 8.63, 6.2], [1.81, 7.7, 9.27], [4.3, 8.53, 9.19], [5.66, 9.6, 0.48], [2.35, 3.33, 4.47], [1.24, 4.81, 9.7], [4.35, 3.4, 0.09], [4.21, 0.79, 10.23], [8.29, 3.38, 2.64], [0.65, 10.4, 2.88], [8.17, 9.24, 4.36], [1.4, 5.58, 3.3], [3.79, 10.59, 7.54], [3.66, 5.83, 9.42], [6.73, 2.06, 6.97], [8.22, 8.4, 0.28], [8.97, 0.63, 1.95], [9.47, 1.53, 6.93], [1.77, 7.97, 3.36], [2.63, 0.24, 4.29], [3.22, 8.47, 1.35], [5.76, 6.92, 10.75], [5.05, 4.24, 6.1], [8.32, 4.31, 6.69], [0.3, 9.2, 0.6], [7.98, 2.57, 9.42], [6.35, 10.79, 2.97], [1.59, 1.24, 7.37], [6.82, 1.84, 1.05], [4.15, 6.13, 3.75], [0.98, 9.38, 7.47], [9.93, 2.43, 0.35], [4.91, 6.42, 7.15], [1.74, 3.15, 1.17], [5.83, 10.2, 5.57], [10.71, 7.51, 5.36], [7.02, 8.03, 8.63], [2.86, 0.05, 1.31], [0.23, 4.15, 5.99], [6.56, 7.82, 2.51], [1.94, 1.81, 9.96], [10.44, 10.46, 5.32], [2.4, 4.82, 7.31], [6.09, 2.64, 4.1], [9.9, 5.41, 4.12], [5.78, 4.97, 9.13], [10.82, 2.31, 3.56], [4.21, 9.33, 3.73], [6.96, 5.47, 4.28], [8.34, 7.2, 6.26], [2.37, 10.12, 9.49], [0.72, 6.57, 0.66], [6.16, 4.87, 1.52], [8.41, 1.19, 4.39], [10.71, 3.18, 8.58], [10.02, 7.88, 2.68], [4.0, 2.73, 8.17], [3.28, 5.81, 0.96], [4.23, 1.54, 5.58], [7.96, 10.68, 9.91], [8.83, 5.96, 1.32], [5.91, 7.71, 5.16], [10.44, 5.91, 7.63], [9.97, 8.05, 9.5]], "Ta": [[9.98, 7.54, 0.86], [9.33, 8.78, 5.74], [2.42, 9.71, 2.8], [7.67, 5.09, 2.53], [8.29, 1.42, 0.01], [0.6, 3.08, 10.32], [7.19, 1.66, 3.01], [4.03, 10.31, 5.62], [6.27, 9.1, 3.87], [0.66, 3.97, 4.2], [9.44, 5.68, 6.11], [3.92, 9.74, 10.78], [3.27, 2.08, 0.82], [10.83, 0.28, 7.33], [10.03, 0.61, 3.53], [4.15, 4.63, 7.83]], "Ti": [[2.71, 8.83, 7.94], [5.0, 5.12, 0.02], [0.61, 9.26, 9.7], [5.51, 7.07, 8.84], [8.41, 9.03, 9.21], [5.42, 6.03, 5.14], [8.24, 2.67, 7.59], [2.93, 6.58, 2.56], [3.13, 1.18, 8.55]]}}, "density": {"method": "The volume that VASP's r²SCAN+rVV10 gave after the learned potential's quench.", "known_error": "It was 4% from the measured density (root mean square) in 45 oxide glasses and dense films.", "g_per_cm3": 5.95}, "thermal_conductivity": {"method": "Calculated by the harmonic theory of Allen and Feldman, in r²SCAN+rVV10 without spin, by our plane-wave PAW DFT code. That relaxed the cell's atoms again at its volume, to 0.003 eV/Å, and found its force constants by perturbation theory, at 500 eV and Γ. They were interpolated to 4×4×4 wavevectors, with the long-ranged forces of the Born charges. A mode's diffusivity sums its couplings to the others by the heat flux, and we gave that sum's delta function a Gaussian's standard deviation of 1.2 meV, which is four spacings of the lower half of the modes. The modes have Bose–Einstein statistics, and the structure is frozen at every temperature. Anharmonicity, the long free paths of sound waves, any electrons' heat and a film's interfaces are left out.", "known_error": "It usually reads low, and it failed its check on films. For about 55 bulk oxide glasses at room temperature, it gave a median 0.8 of the measured value, and 0.65 to 1.1 for eight in ten. About a quarter of those were measured as diffusivities, which we multiplied by our own heat capacities. For 19 oxide and nitride films the median was 0.8 too, but that range was 0.5 to 1.6, and it predicted the changes between one laboratory's films no better than assuming none. In–Zn and In–Ga–Zn oxides read 0.45 to 0.75, and no oxide of Hf or Zr could be checked. Other temperatures are nearly unchecked, and the cold values can be much lower still, as Si₃N₄'s was at 100 K.", "at_300_k_w_per_m_k": 0.712, "along_x_y_and_z_at_300_k_w_per_m_k": [0.705, 0.719, 0.711], "by_temperature_w_per_m_k": {"100 K": 0.342, "150 K": 0.477, "200 K": 0.578, "250 K": 0.655, "300 K": 0.712, "400 K": 0.788, "500 K": 0.833, "600 K": 0.861}}, "dielectric_response": {"method": "Perturbation theory in r²SCAN+rVV10 by our DFT code, on a shifted 2×2×2 mesh, with the ions' part from the harmonic modes at Γ. One soft mode can dominate that part in a cell.", "known_error": "These weren't themselves checked against measurements. In 356 oxide cells both constants were a median 2% above those of a method in VASP, whose static constant erred by about 25% against measured oxides. That one was 1.6 to 1.8 times too high for five of nine films with much La or Zr, and only 0.4 to 0.6 of the four highest measured constants, those of Nb₂O₅, SrTa₂O₆, LaLuO₃ and a bismuth borate.", "electronic_dielectric_constant": 4.18, "static_dielectric_constant": 15.6, "mean_born_charges_e": {"Al": 3.27, "O": -2.36, "Ta": 5.82, "Ti": 5.0}}, "run_times": ["r²SCAN+rVV10 relaxation, perturbation theory with a field and Allen–Feldman sums in our DFT code (98 atoms): 406 s on 16 vCPUs (AMD EPYC)."]}